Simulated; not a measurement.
{"reaction": "[Sn(OH)₃(H₂O)₃]⁺ + 2 H⁺ + 2 e⁻ ⇌ [Sn(OH)(H₂O)₃]⁺ + 2 H₂O", "what": "Reduction of Sn(IV) with only water's ligands, at a net charge of +1, to Sn(II), with a proton for each electron", "about": "An equilibrium in water at 25 °C and infinite dilution, of the sort that decides what wet etches, cleans and polishes dissolve and keep in solution. A complex here has one central atom, and is given in its lowest form found, with whatever number of bound waters that has. Ions and ligands are crossed to fill series, so many of these species would really precipitate, polymerise or react further, or form too slowly to be seen, and none of that is considered.", "series": ["Reduction of M(IV) with only water's ligands, at a net charge of +1, to M(II), with a proton for each electron", "Reduction of Sn(IV) with only water's ligands, at a net charge of q, to Sn(II), with a proton for each electron"], "method": {"solvent": "There are two models of the water, both inside a continuum. The fuller one gives each solute 12 explicit outer waters, beyond any that are bound to its centre. The other has no outer waters. The continuum has no hydrogen bonds, and hydrates small or highly charged ions too weakly, so without outer waters a reaction that neutralises charge is often too favourable by many powers of ten.", "structures": "The learned potential OrbMol-v2, with a cheap continuum and corrections from DFT, searched the number of bound waters, the donors, the protons' places, the shape and the conformation. The lowest forms were then relaxed in B3LYP-D4 by PySCF, in C-PCM water with SMD's radii, with def2-SVP on H to F, def2-TZVP on heavier atoms (less the main groups' f functions), and diffuse functions on N, chalcogens and halogens. They were ranked by their free energy in ωB97M-V, the main method, less 8 kJ/mol for each bound water, which is our estimate of its gain from outer waters. The lowest was given outer waters, as were any close second and any likely form with one or two more bound waters, which may last only among outer ones. The lowest of those was then taken, by that method and the potential's vibrations, or by DFT's own where those were in doubt. It's used in every method. The model with no outer waters uses the form from which that cluster was begun, which needn't be its own lowest. Except under its clusters, a species is described below as it is with no outer waters.", "outer_waters": "The learned potential searched about 250 arrangements of the outer waters on that form, and B3LYP-D4 relaxed the whole of the likeliest cluster in which the solute keeps its protons and ligands. Its vibrations are from one-sided differences of DFT's forces, less the potential's estimate of their anharmonic error. A solute X has the chemical potential of X(H₂O)₁₂, less that of (H₂O)₁₂ at a twelfth of the liquid's concentration. One minimum so stands for the liquid's many arrangements. Bound waters may come off as it relaxes, which leaves more than 12 outer ones, and those further ones are subtracted at water's own chemical potential. The solute's conformation isn't searched again among the waters, so it may keep an inner hydrogen bond that they would really open. A free ligand, or an ion with only water's ligands, usually has the mean of two or three independent searches. Any CCSD(T) value with outer waters is ωB97M-V's, plus what CCSD(T) changes in the reaction without them, in which each proton is for this counted as H₃O⁺ less H₂O. There is none if a species has another form among the waters.", "free_energies": "All methods share the terms for nuclear motion: a rigid rotor with B3LYP-D4's unscaled harmonic vibrations, from differences of its forces, with Grimme's free-rotor entropy for modes under about 100 cm⁻¹. Small imaginary wavenumbers, which waters' nearly free turns often give, count as real. The terms include the spin's multiplicity and the symmetry number, which for a complex and its clusters is that of its donors on the nearest ideal polyhedron, halved if it's chiral and its ligand isn't. A linear complex has the whole molecule's, if that is larger. Other forms, conformers and orbital degeneracy aren't counted. Solutes are at 1 mol/L, and water is the pure liquid.", "energies": "Final energies are single points by PySCF, in the def2-TZVPD basis with density fitting, in SMD's continuum of water at 25 °C, with SMD18's radii for Br and I and at least 2 Å for each metal. Elements past Kr have def2's scalar-relativistic core potentials, and there is no other relativity, no spin–orbit coupling and no counterpoise correction. The second continuum is C-PCM, with 1.2 times the van der Waals radii (1.32 Å for H, and at least 2.4 Å for metals) and no surface tensions. The values in a vacuum are on the same structures. There most ions with two or more negative charges don't bind their last electrons, which only the basis holds in. CCSD(T) is a composite estimate of its basis limit in a vacuum, with ωB97M-V's solvation energy added: Hartree–Fock in quadruple zeta, MP2's correlation extrapolated from triple and quadruple zeta (both by PySCF), and Psi4's DLPNO-CCSD(T) less its local MP2 in triple zeta, with its normal cut-offs, but for a tight one on pairs and looser ones on triples. The bases are jun-cc-pV(n+d)Z for H, B to F and Al to Cl, cc-pwCVnZ for the d block, and aug-cc-pwCVnZ less its highest diffuse shell for the heavier p block, with core potentials from Cu on. The d block's outer cores and the heavier p block's d shells are correlated, and other cores are frozen. On 14 small reactions of ours, the local approximation was 0.014 eV (0.6% of their mean size) from canonical CCSD(T) on average, and at most 0.04 eV (3%), and bound every complex a little too weakly.", "water": "With outer waters, a water molecule's chemical potential is the step from (H₂O)₁₂ to (H₂O)₁₃, by the means of about 16 searches of each. Without them, it's that of one molecule in the continuum, at 55.34 mol/L.", "electrons": "The electron is at the standard hydrogen electrode, with H₂ gas at 1 bar calculated in the same method.", "properties": "Charges, spins and Wiberg's bond orders are of ωB97M-V's orbitals in SMD, in intrinsic atomic orbitals that are built on the free atoms' Hartree–Fock orbitals. The frontier levels are that calculation's too, where the lowest empty one is often a diffuse state, and the dipole is about the centre of mass.", "tests": "Of 464 species that were searched again with twice the starts, 13 came out over 14 kJ/mol lower with outer waters, which is 2.5 powers of ten in a constant, and 13 as much higher. The largest fall was 25 kJ/mol. Of 925 searches of outer waters on ions that had several, 1 ended over 25 kJ/mol above their middle one, or the lower of two. Such a stray is left out, but wouldn't be noticed in a complex with a ligand, which nearly always has only one. In 189 reactions with no outer waters, ωB97M-V/def2-QZVPPD was 2.9 kJ/mol from the main method on average (4.2% of their free energies' mean size). In 189 reactions with no outer waters, ωB97M-V by Psi4 was 0.9 kJ/mol from the main method on average (1.3% of their free energies' mean size).", "runs": "The runs below include those on rival forms, whose warnings needn't apply to the forms that are used."}, "doubts": ["Some of these results are doubtful; see the notes after them."], "results": [{"model": "with 12 outer waters", "equation": "[Sn(OH)₃(H₂O)₃]⁺ + 2 H⁺ + 2 e⁻ ⇌ [Sn(OH)(H₂O)₃]⁺ + 2 H₂O", "known_error": "Against 76 potentials that were measured, or follow from measured constants, ωB97M-V's values with 12 outer waters were 0.20 V off on average (34% of their mean size), with a mean error of +0.12. The other methods' average misses were: PBE0-D3(BJ) 0.19, r²SCAN-D4 0.31, CCSD(T) 0.08 (on 12). Between like-charged cases that differ only in the ion or the ligand, the 104 changes were off by 35% of their measured mean size, and 96% of the 83 of 0.2 V or more had the right sign. Within one oxidation state, the 46 changes were off by 14% of their measured mean size, and 100% of the 35 of 0.2 V or more had the right sign. The check of ωB97M-V, whose marks were 0.3 V, 50% and 85%, was passed. For the 6 with this case's charges, the mean error was +0.16, with a standard deviation of 0.28. For the 4 with this ion, the mean error was −0.08. For the 47 with only water's ligands, the mean error was +0.14, with a standard deviation of 0.27.", "scatter": "Independent searches of one solute's outer waters scatter by about 6 kJ/mol, which here is a standard deviation of about 0.03 in the value.", "standard potential against the hydrogen electrode, in V": {"ωB97M-V": 0.11, "PBE0-D3(BJ)": 0.21, "r²SCAN-D4": 0.04, "CCSD(T)": 0.07}, "agreement": "The 4 methods agree in sign, and span 0.17, or 155% of ωB97M-V's value. They share the structures and the model of the water, whose errors aren't in that spread."}, {"model": "with no outer waters", "equation": "[Sn(OH)₃(H₂O)₃]⁺ + 2 H⁺ + 2 e⁻ ⇌ [Sn(OH)(H₂O)₃]⁺ + 2 H₂O", "known_error": "Against 76 potentials that were measured, or follow from measured constants, ωB97M-V's values with no outer waters were 0.47 V off on average (83% of their mean size), with a mean error of +0.43. The other methods' average misses were: PBE0-D3(BJ) 0.36, r²SCAN-D4 0.27, LC-ωPBE-D3(BJ) 0.44, CCSD(T) 0.29 (on 12). Between like-charged cases that differ only in the ion or the ligand, the 104 changes were off by 29% of their measured mean size, and 99% of the 83 of 0.2 V or more had the right sign. Within one oxidation state, the 46 changes were off by 18% of their measured mean size, and 100% of the 35 of 0.2 V or more had the right sign. The check of ωB97M-V, whose marks were 0.3 V, 50% and 85%, was missed. For the 6 with this case's charges, the mean error was +0.26, with a standard deviation of 0.21. For the 4 with this ion, the mean error was +0.70. For the 47 with only water's ligands, the mean error was +0.43, with a standard deviation of 0.37.", "standard potential against the hydrogen electrode, in V": {"ωB97M-V": 0.38, "PBE0-D3(BJ)": 0.44, "r²SCAN-D4": 0.28, "LC-ωPBE-D3(BJ)": 0.29, "CCSD(T)": 0.34}, "agreement": "The 5 methods agree in sign, and span 0.16, or 42% of ωB97M-V's value. They share the structures and the model of the water, whose errors aren't in that spread.", "in_another_continuum": {"ωB97M-V in C-PCM": 0.39}}], "change_per_unit_of_pH_V": -0.059, "free_energy's_parts_kJ_per_mol, with H₂ as the reductant": {"ωB97M-V energy in a vacuum": -10.2, "ωB97M-V SMD solvation": -50.0, "B3LYP-D4 nuclear motion, with spin and symmetry": -14.1, "total with no outer waters": -74.2, "ωB97M-V change to the model with outer waters": 52.1, "total with 12 outer waters": -22.2}, "species": [{"species": "[Sn(OH)₃(H₂O)₃]⁺", "spin": "singlet", "coordination_number": 6, "shape": "octahedral", "opposite_each_other": ["H₂O and H₂O", "H₂O and OH", "OH and OH"], "bonds_to_the_centre": [{"donor": "OH", "B3LYP-D4_lengths_Å": [1.993, 1.997, 2.007], "ωB97M-V_bond_orders": [0.66, 0.66, 0.64]}, {"donor": "H₂O", "B3LYP-D4_lengths_Å": [2.226, 2.229, 2.246], "ωB97M-V_bond_orders": [0.31, 0.31, 0.3]}], "ωB97M-V_charges_e": {"Sn": 2.0, "OH, on average": -0.54, "H₂O, on average": 0.2}, "most_positive_proton": {"on": "O", "ωB97M-V_charge_e": 0.45, "B3LYP-D4_bond_length_Å": 0.975}, "ωB97M-V_levels_eV": {"highest filled": -11.311, "lowest empty": 0.005}, "ωB97M-V_dipole_D": 7.59, "ωB97M-V_SMD_solvation_energy_kJ_per_mol": -367.6, "CCSD_T1_diagnostic": 0.0134, "B3LYP-D4_zero_point_energy_kJ_per_mol": 296.8, "symmetry_number": 2, "searched": {"relaxations by the learned potential": 264, "constitutions ranked by DFT": 7, "forms that DFT began to relax": 6}, "B3LYP-D4_harmonic_wavenumbers_cm⁻¹": "26 86 104 109 115 132 139 150 166 176 180 186 198 210 222 302 325 336 467 483 496 548 568 607 672 682 696 855 903 934 1575 1577 1580 3707 3709 3719 3772 3775 3777 3782 3784 3793", "B3LYP-D4_atoms_Å": "Sn 0.000 0.000 0.000; O -0.493 -1.908 0.318; O 2.048 -0.873 0.296; O -0.033 0.343 2.202; O 1.099 1.647 -0.229; O -1.781 0.870 -0.312; O 0.322 -0.477 -2.150; H -1.457 -2.022 0.274; H 2.095 -1.666 0.859; H 2.726 -0.258 0.629; H 0.054 -0.453 2.758; H 0.613 0.990 2.541; H 0.526 2.413 -0.397; H -2.512 0.235 -0.231; H 1.046 0.004 -2.591; H 0.447 -1.420 -2.361", "its_clusters_with_outer_waters": [{"hydrogen_bonds_given_to_the_outer_waters": 9, "hydrogen_bonds_taken_from_them": 4, "ωB97M-V_charge_on_them_e": 0.41, "B3LYP-D4_bonds_to_the_centre_Å": {"OH": [2.01, 2.032, 2.047], "H₂O": [2.144, 2.161, 2.203]}, "ωB97M-V_chemical_potential_less_that_with_no_outer_waters_kJ_per_mol": -47.3}, {"hydrogen_bonds_given_to_the_outer_waters": 9, "hydrogen_bonds_taken_from_them": 5, "ωB97M-V_charge_on_them_e": 0.39, "B3LYP-D4_bonds_to_the_centre_Å": {"OH": [2.027, 2.035, 2.04], "H₂O": [2.128, 2.176, 2.181]}, "ωB97M-V_chemical_potential_less_that_with_no_outer_waters_kJ_per_mol": -38.6}, {"hydrogen_bonds_given_to_the_outer_waters": 8, "hydrogen_bonds_taken_from_them": 6, "ωB97M-V_charge_on_them_e": 0.31, "B3LYP-D4_bonds_to_the_centre_Å": {"OH": [2.026, 2.042, 2.043], "H₂O": [2.133, 2.169, 2.171]}, "ωB97M-V_chemical_potential_less_that_with_no_outer_waters_kJ_per_mol": -48.0}], "the_first_cluster's_B3LYP-D4_atoms_Å": "Sn 0.000 0.000 0.000; O -0.398 -1.970 0.388; O 2.045 -0.522 0.465; O -0.223 0.372 2.160; O 0.697 1.846 -0.378; O -1.936 0.506 -0.351; O 0.430 -0.427 -2.057; H -1.332 -2.168 0.160; H 2.234 -1.381 0.953; H 2.580 0.190 0.928; H -0.067 -0.456 2.684; H 0.357 1.096 2.541; H 0.335 2.545 0.209; H -2.516 -0.280 -0.308; H 1.405 -0.281 -2.326; H 0.197 -1.346 -2.390; O 3.439 1.363 1.711; H 4.065 1.015 2.364; H 2.737 1.825 2.230; O 2.926 -0.144 -2.684; H 3.271 -0.974 -2.276; H 3.199 0.601 -2.095; O 0.166 -2.189 2.992; H -0.449 -2.667 3.568; H -0.168 -2.302 2.062; O -0.374 3.807 1.331; H -0.411 4.739 1.069; H -1.305 3.457 1.286; O 3.274 2.086 -1.095; H 2.308 2.058 -0.860; H 3.696 1.907 -0.236; O 1.246 -3.765 -0.659; H 0.973 -4.665 -0.427; H 0.591 -3.141 -0.228; O 0.063 -2.869 -3.003; H 0.487 -3.355 -2.257; H -0.853 -3.186 -3.025; O -2.776 2.620 1.068; H -3.128 2.296 1.910; H -2.507 1.801 0.563; O 1.240 2.431 2.968; H 1.210 2.693 3.900; H 0.696 3.092 2.467; O -3.131 -2.110 -0.246; H -3.460 -2.494 -1.074; H -3.767 -2.387 0.432; O 2.599 -2.772 1.736; H 2.304 -3.369 1.021; H 1.849 -2.756 2.368; O 3.622 -2.635 -1.670; H 2.817 -3.051 -1.291; H 4.254 -2.608 -0.935"}, {"species": "[Sn(OH)(H₂O)₃]⁺", "spin": "singlet", "coordination_number": 4, "shape": "distorted seesaw", "bonds_to_the_centre": [{"donor": "OH", "B3LYP-D4_lengths_Å": [2.058], "ωB97M-V_bond_orders": [0.68]}, {"donor": "H₂O", "B3LYP-D4_lengths_Å": [2.362, 2.511, 2.512], "ωB97M-V_bond_orders": [0.31, 0.23, 0.23]}], "ωB97M-V_charges_e": {"Sn": 1.18, "OH": -0.6, "H₂O, on average": 0.14}, "most_positive_proton": {"on": "O", "ωB97M-V_charge_e": 0.437, "B3LYP-D4_bond_length_Å": 0.973}, "ωB97M-V_levels_eV": {"highest filled": -9.78, "lowest empty": 0.577}, "ωB97M-V_dipole_D": 11.81, "ωB97M-V_SMD_solvation_energy_kJ_per_mol": -355.9, "CCSD_T1_diagnostic": 0.0136, "B3LYP-D4_zero_point_energy_kJ_per_mol": 219.8, "symmetry_number": 1, "searched": {"relaxations by the learned potential": 264, "constitutions ranked by DFT": 8, "forms that DFT began to relax": 6}, "other_forms": [{"form": "[Sn(OH)(H₂O)₄]⁺", "spin": "singlet", "shape": "square pyramidal", "donors": {"H₂O": 4, "OH": 1}, "free_energy_above_it_with_no_outer_waters_kJ_per_mol": {"ωB97M-V": 10.8, "PBE0-D3(BJ)": 10.7, "r²SCAN-D4": 9.1, "LC-ωPBE-D3(BJ)": 13.6}}, {"form": "[Sn(OH)(H₂O)₂]⁺", "spin": "singlet", "shape": "trigonal pyramidal", "donors": {"OH": 1, "H₂O": 2}, "free_energy_above_it_with_no_outer_waters_kJ_per_mol": {"ωB97M-V": 0.7, "PBE0-D3(BJ)": -0.2, "r²SCAN-D4": 3.2, "LC-ωPBE-D3(BJ)": -2.4}}], "B3LYP-D4_harmonic_wavenumbers_cm⁻¹": "44i 78 85 107 130 132 141 148 156 170 210 272 358 365 459 469 484 489 602 706 1571 1572 1574 3723 3740 3740 3782 3801 3820 3821", "B3LYP-D4_atoms_Å": "Sn 0.000 0.000 0.000; O 0.321 1.814 -0.917; O 0.041 1.346 2.119; O -2.255 0.613 0.343; O -1.134 -0.601 -2.159; H -2.896 0.023 -0.090; H -0.311 0.884 2.898; H -1.691 0.107 -2.526; H -0.456 2.395 -0.926; H -0.449 2.185 2.077; H -2.518 0.650 1.279; H -1.714 -1.380 -2.106", "forms_compared_with_outer_waters": {"about": "Each is from its own search, and as DFT left it. Their free energies are by ωB97M-V and the learned potential's vibrations, and are unsure by about 10 kJ/mol. ", "forms": [{"form": "[Sn(OH)(H₂O)₃]⁺", "spin": "singlet", "shape": "seesaw", "donors": {"OH": 1, "H₂O": 3}, "free_energy_kJ_per_mol": 0}, {"form": "[Sn(OH)(H₂O)₄]⁺", "spin": "singlet", "shape": "square pyramidal", "donors": {"H₂O": 4, "OH": 1}, "free_energy_kJ_per_mol": 5}]}, "its_clusters_with_outer_waters": [{"hydrogen_bonds_given_to_the_outer_waters": 6, "hydrogen_bonds_taken_from_them": 2, "ωB97M-V_charge_on_them_e": 0.28, "B3LYP-D4_bonds_to_the_centre_Å": {"OH": [2.1], "H₂O": [2.29, 2.431, 2.56]}, "ωB97M-V_chemical_potential_less_that_with_no_outer_waters_kJ_per_mol": -17.5}, {"hydrogen_bonds_given_to_the_outer_waters": 6, "hydrogen_bonds_taken_from_them": 4, "ωB97M-V_charge_on_them_e": 0.22, "B3LYP-D4_bonds_to_the_centre_Å": {"OH": [2.119], "H₂O": [2.278, 2.354, 2.692]}, "ωB97M-V_chemical_potential_less_that_with_no_outer_waters_kJ_per_mol": -3.7}], "the_first_cluster's_B3LYP-D4_atoms_Å": "Sn 0.000 0.000 0.000; O 1.074 1.733 -0.503; O 0.562 0.837 2.353; O -1.856 1.074 0.803; O -1.050 0.459 -2.144; H -2.699 0.618 0.508; H -0.213 1.340 2.649; H -1.357 1.400 -2.226; H 1.160 1.820 -1.480; H 1.338 1.438 2.495; H -1.970 2.048 0.617; H -1.869 -0.074 -2.312; O 1.950 5.073 2.154; H 2.250 4.178 2.445; H 1.403 5.404 2.883; O 2.723 2.481 2.681; H 3.318 2.266 3.415; H 3.205 2.227 1.846; O -3.504 -0.609 -2.614; H -3.720 -1.419 -3.134; H -3.806 0.170 -3.142; O -4.112 1.787 -3.816; H -3.946 1.843 -4.769; H -3.381 2.301 -3.396; O -4.019 -0.261 0.020; H -4.854 0.222 0.118; H -3.916 -0.416 -0.954; O -2.139 3.671 0.255; H -1.206 4.026 0.264; H -2.671 4.244 0.827; O -2.063 2.985 -2.416; H -1.351 3.607 -2.687; H -2.277 3.260 -1.496; O 3.629 1.728 0.282; H 4.084 2.416 -0.227; H 2.689 1.722 -0.062; O 0.174 4.606 -2.707; H 0.299 5.488 -3.087; H 0.347 4.685 -1.737; O 1.340 2.153 -3.298; H 0.598 1.590 -3.568; H 0.956 3.056 -3.226; O -4.055 -2.948 -3.972; H -4.978 -3.026 -4.263; H -3.536 -3.045 -4.786; O 0.433 4.264 -0.009; H 0.964 4.618 0.744; H 0.705 3.307 -0.115"}], "notes_on_the_results": {"doubts": ["[Sn(OH)₃(H₂O)₃]⁺: In a cluster with outer waters: It has an imaginary wavenumber of 118i cm⁻¹, which was counted as real, so it may not be a minimum."]}, "run_times": ["a search by a learned potential (OrbMol-v2, with a cheap continuum), with single points by B3LYP-D4 in C-PCM water in PySCF, 3 runs (3 to 19 atoms): 18 to 162 s each on 8 vCPUs (AMD EPYC).", "relaxation of the likeliest forms by B3LYP-D4 in C-PCM water, in PySCF, 2 runs (15 to 16 atoms): 239 to 333 s each on 8 vCPUs (AMD EPYC).", "a search by a learned potential (OrbMol-v2, with a cheap continuum), with single points and forces by B3LYP-D4 in C-PCM water in PySCF, 2 runs (15 to 16 atoms): 134 to 143 s each on 8 vCPUs (AMD EPYC).", "relaxation of the likeliest forms by B3LYP-D4 in C-PCM water, in PySCF (3 atoms): 17 s on 4 vCPUs (AMD EPYC).", "vibrations by B3LYP-D4 in C-PCM water, in PySCF, 4 runs (2 to 12 atoms): 5 to 277 s each on 4 vCPUs (AMD EPYC, Intel Xeon).", "def2-TZVPD single points in PySCF, in four functionals in SMD water, and in ωB97M-V also in C-PCM and a vacuum, 10 runs (2 to 16 atoms): 5 to 347 s each on 4 vCPUs (AMD EPYC).", "vibrations by B3LYP-D4 in C-PCM water, in PySCF, 2 runs (15 to 16 atoms): 152 to 316 s each on 16 vCPUs (AMD EPYC, Intel Xeon).", "a search of outer waters by a learned potential (OrbMol-v2, with a cheap continuum), 7 runs (48 to 52 atoms): 586 to 928 s each on 32 vCPUs (AMD EPYC, Intel Xeon).", "relaxation with outer waters by B3LYP-D4 in C-PCM water, in PySCF, 7 runs (48 to 52 atoms): 407 to 938 s each on 16 vCPUs (AMD EPYC, Intel Xeon).", "vibrations with outer waters by B3LYP-D4 in C-PCM water, in PySCF, 10 runs (48 to 52 atoms): 1,029 to 1,857 s each on 32 vCPUs (AMD EPYC, Intel Xeon).", "def2-TZVPD single points in PySCF, in three functionals in SMD water, 7 runs (48 to 52 atoms): 673 to 1,276 s each on 16 vCPUs (AMD EPYC, Intel Xeon).", "relaxation by B3LYP-D4 in C-PCM water, in PySCF (2 atoms): 17 s on 4 vCPUs (AMD EPYC)."]}